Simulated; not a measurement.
{"formula": "Li2CeI6", "space_group": "P-31m", "property": "effective masses", "method": {"name": "r²SCAN+rVV10 without spin–orbit coupling or phonons, as the bare bands' conductivity masses, averaged over each edge's carriers at 300 K", "program": "The DFT code and BoltzTraP2 26.3.1"}, "notes": ["A carrier's mass is the harmonic mean over directions.", "The distance to the next band is the least at one k-point, among the states within 0.1 eV of the edge.", "A density-of-states mass gives the effective density of states at 300 K, and can lie under the conductivity mass where a band isn't parabolic.", "Spin–orbit coupling on its heavy atoms can change the masses markedly.", "Values are capped at 50 mₑ. A heavier mass is only rough, and the interpolation's noise can make it far too light.", "The remaining notes are on the crystal's structure and ground state.", "r²SCAN leaves the 4f electron of trivalent Ce at the Fermi level, which can make an insulator a metal. A partly filled 4f shell has several states in r²SCAN, and a calculation can end in one that is up to 0.1 eV per atom above the lowest.", "With spin–orbit coupling a gap in r²SCAN+rVV10 is usually too narrow, so it needn't be nearer the real one than the gap without."], "caution": "Some of these results are doubtful; see the notes after them.", "structure": {"cell": {"a": 7.361, "c": 6.9}, "sites": [["Li", "2c", "1/3", "2/3", 0], ["Ce", "1a", 0, 0, 0], ["I", "6k", 0.3364, 0, 0.2506]], "relaxed_in": "r²SCAN+rVV10", "starting_structure": "a calculated one, made by putting other elements into a structure from the Materials Project or the Crystallography Open Database and relaxing it with the learned potential PET-OMat"}, "values": {"electron_mass_mₑ": "over 50", "electron_masses_by_direction_mₑ": {"in the ab plane": "over 50", "along c": "over 50"}, "electron_density_of_states_mass_mₑ": 37, "effective_density_of_conduction_states_at_300_K_per_cm3": 5.6e+21, "conduction_bottom_at": "L", "distance_to_the_next_conduction_band_eV": 0.14, "hole_mass_mₑ": 1.6, "hole_masses_by_direction_mₑ": {"in the ab plane": 1.5, "along c": 1.9}, "hole_density_of_states_mass_mₑ": 2.4, "effective_density_of_valence_states_at_300_K_per_cm3": 9.1e+19, "valence_top_at": "K", "distance_to_the_next_valence_band_eV": 0.05}, "ground_state": {"method": "r²SCAN+rVV10", "program": "dft", "energy_above_hull_meV_per_atom": 16, "magnetic_order": "none"}, "notes_on_the_results": {"notes": ["The conduction band comes within 0.02 eV of its bottom at K too.", "Electrons, whose edge lies at L: 11000 mₑ in the ab plane and 3300 along c, with a harmonic mean of 6200. Their band comes within 0.02 eV of that edge at K, where the gap counts as direct. Their density-of-states mass, with all bands and valleys, is 36.8 mₑ. At the edge's own wavevector, the next band lies 0.18 eV higher. Among the states within 0.1 eV of the edge, that vertical distance falls to about 0.14 eV.", "HSE06 puts the conduction bottom at A, so the electrons' masses may differ from these.", "With spin–orbit coupling the conduction bottom is at Γ, so the electrons' masses may differ from these.", "With spin–orbit coupling the valence top is at Γ, so the holes' masses may differ from these.", "The gap of these bands, 0.95 eV, is well under HSE06's with spin–orbit coupling, 1.59, so their edges may be other states than the real ones, or have other shapes.", "The conduction band may be cerium's 4f, which r²SCAN misplaces.", "The remaining notes are on the crystal's structure and ground state.", "At its size, the gap in r²SCAN+rVV10 is typically 20 to 40% too narrow, by our tests, and can be under half the real one.", "Its Ce comes out tetravalent, with no moment, which is doubtful in a compound without N, O, F or Cl: in our tests Ce was trivalent in all 30 such compounds that had a gap and a measured structure, though most of their formulas ask for that. So the real crystal, if it exists, may have moments on Ce, and then a narrower gap or none, whatever the method's usual error."], "on_the_method": {"known_error": "We have no test on bands as narrow as its electrons', whose masses depend strongly on the functional, and whose real carriers often hop as small polarons."}}, "run_times": {"this_property": ["r²SCAN+rVV10 single point with band energies, 2 runs (9 atoms, 36 k-points): 9 s (bands at 1 k-point) and 14 s (bands at 33 k-points) on 4 vCPUs (Intel Xeon).", "r²SCAN+rVV10 single point with band energies, 4 runs (9 atoms, 36 k-points): from 15 s (bands at 242 k-points) to 37 s (bands at 320 k-points) on 16 vCPUs (Intel Xeon), summing to 92 s.", "BoltzTraP2, band interpolation and Boltzmann transport (9 atoms, 13 bands, 427 irreducible k-points): 6 s on 4 vCPUs (AMD EPYC).", "Together these used 26 vCPU-minutes."]}}